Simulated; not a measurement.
{"material": "amorphous Si₀.₇P₀.₃O₂.₁₅ on monolayer WSe₂", "family": "amorphous insulators on monolayer channels", "design": {"channel": "WSe2", "host": "Si", "guest": "P", "share": 0.3, "nitrogen": 0}, "what": "one periodic stack of amorphous Si₀.₇P₀.₃O₂.₁₅ and monolayer WSe₂, with two interfaces", "formula": "W12H8O90P12Se24Si28", "method": "A stack is periodic, with one perfect trigonal prismatic sheet of 12 formula units between the two faces of a film of the insulator. The film was melted and quenched alone by the learned potential PET-MAD, with every mass set to 25 u, and four hydrogens on each face, which extra anions balance (two H₂O in an oxide). Restraints kept it within 21 Å, the anions apart, and each hydrogen on an anion near its face. That potential, with D3's dispersion, laid the sheet on the film and set the stack's height. Then r²SCAN+rVV10 relaxed its atoms for up to about eight steps at Γ, and r²SCAN at one other k-point lined up the sheet and the film's middle by the potentials at their atoms. The insulator's edges are medians over 6 cells of the glass alone, which PET-MAD quenched and r²SCAN relaxed. They are from PBE0 with 1/ε∞ of exact exchange, in one snapshot of PET-MAD's zero-point and 300 K vibrations. The sheet is cut from the 2H crystal, as r²SCAN+rVV10 relaxes that. Its edges are the free sheet's in HSE06, each moved as spin–orbit coupling moves r²SCAN's. The code is our DFT code, but for the crystal, the spin–orbit shifts and the glass's ε∞, which are VASP's.", "check_against_measurements": {"summary": "This method failed its check, against 20 barriers for holes by photoemission on MoS₂ and WS₂ of one or more layers. A change of insulator was 1.31 eV off (root mean square), where 0.5 was allowed and predicting no change gives 1.28. The values were 1.0 eV off, and the worst, one each of TiO₂ and ZnO, 2.5 eV. Three changes of channel on silica were 0.95 eV off, against 0.57. Six conduction edges by internal photoemission were from 0.4 eV too low to 1.4 eV too high. These figures are from before hydrogen was tethered to the anions in the melt. The channel's gap, which the barrier for electrons subtracts, is unchecked, as are the density, the permittivity and the bonds.", "properties": {}}, "caveats": ["The barriers rest on the dipoles of the film's faces, which the potential and the assumed amount of hydrogen set, and the standard errors leave that out. The potential feels no long-range field, and nothing keeps a film unpolarised. So a stack's barriers are for the film's middle, between faces whose own can differ by 2 eV. An insulator that is grown on a sheet may meet it quite differently, and its screening of the sheet's gap isn't included.", "A stack has a gap if r²SCAN gives it over 0.3 eV at its one k-point. The others are averaged in, and the mean is unsound if they are the majority.", "By our own rule, a cell is partly crystallised if its cations' strongest Bragg peak is over half a perfect crystal's. Glassy ones have 0.15 to 0.4 of it, and some lie between.", "The hybrid's gaps of these glasses can miss those of real films by about 2 eV either way. Silica's is 9.9 eV against a measured 8.9 (Afanas'ev and Stesmans, 2000).", "The quick quench leaves defects in some films, such as molecules of water, or silicon with under four anions."], "against_photoemission": "This very pair wasn't compared. In the check's SiO₂ on multilayer WSe₂, the insulator's conduction edge over the channel's valence edge is 0.41 eV below one group's measured value. This design may miss by another amount.", "this_stack": {"electron_barrier_ev": 4.179, "hole_barrier_ev": 3.431, "r2scan_gap_at_one_k_point_ev": 0.061}, "mean_of_all_stacks": {"electron_barrier_ev": 2.41, "hole_barrier_ev": 5.197, "percent_with_a_gap": 68.75}, "partly_crystallised": false, "strongest_bragg_peak_of_the_cations": 0.183, "closest_pair_across_without_hydrogen": {"atoms": "Se–O", "angstrom": 2.84}, "hydrogens_on_no_anion": 0, "oxygens_with_two_or_more_hydrogens": 0, "silicons_with_under_four_anions": 0, "quench_ps": 14.1, "structure_from_learned_potential": {"lattice_angstrom": [[11.424, 0.0, 0.0], [-5.712, 9.894, 0.0], [0.0, 0.0, 28.429]], "sites_fractional": [["W", 0.1709, 0.6612, 0.0482], ["Se", 0.8367, 0.3272, 0.9902], ["Se", 0.8387, 0.3282, 0.1068], ["W", 0.3381, 0.995, 0.0488], ["Se", 0.0038, 0.6617, 0.9901], ["Se", 0.0046, 0.6614, 0.1072], ["W", 0.1712, 0.1608, 0.0481], ["Se", 0.8376, 0.8283, 0.9902], ["Se", 0.8367, 0.8285, 0.1068], ["W", 0.3372, 0.4943, 0.0484], ["Se", 0.0041, 0.1604, 0.9894], ["Se", 0.0043, 0.1604, 0.1063], ["W", 0.5035, 0.8282, 0.0487], ["Se", 0.171, 0.4938, 0.9892], ["Se", 0.1705, 0.4945, 0.1065], ["W", 0.5034, 0.3275, 0.0489], ["Se", 0.171, 0.9928, 0.9907], ["Se", 0.1722, 0.9957, 0.1067], ["W", 0.6697, 0.6612, 0.0485], ["Se", 0.3377, 0.3276, 0.9898], ["Se", 0.3362, 0.3276, 0.1072], ["W", 0.8371, 0.995, 0.0483], ["Se", 0.5034, 0.6612, 0.9904], ["Se", 0.5033, 0.6616, 0.1073], ["W", 0.6699, 0.1617, 0.049], ["Se", 0.338, 0.8286, 0.9898], ["Se", 0.3366, 0.8275, 0.1071], ["W", 0.8373, 0.4945, 0.0487], ["Se", 0.504, 0.1618, 0.9903], ["Se", 0.5035, 0.1614, 0.1078], ["W", 0.0045, 0.8281, 0.0489], ["Se", 0.6703, 0.4945, 0.9903], ["Se", 0.6703, 0.4949, 0.1071], ["W", 0.0047, 0.3275, 0.0481], ["Se", 0.6705, 0.9959, 0.9908], ["Se", 0.6705, 0.9948, 0.1073], ["O", 0.906, 0.6779, 0.4398], ["O", 0.877, 0.792, 0.798], ["Si", 0.0079, 0.3124, 0.3287], ["Si", 0.4776, 0.0096, 0.8567], ["O", 0.5247, 0.9721, 0.6245], ["Si", 0.0898, 0.2714, 0.241], ["P", 0.5024, 0.6438, 0.5701], ["O", 0.8701, 0.2814, 0.3564], ["O", 0.1785, 0.224, 0.672], ["P", 0.2196, 0.2479, 0.3612], ["O", 0.0157, 0.3063, 0.1991], ["O", 0.4646, 0.8628, 0.8531], ["O", 0.4619, 0.8451, 0.2113], ["O", 0.0318, 0.9089, 0.1967], ["O", 0.9815, 0.2142, 0.285], ["Si", 0.8813, 0.6421, 0.3852], ["O", 0.6477, 0.8384, 0.9058], ["Si", 0.6655, 0.2234, 0.446], ["O", 0.3572, 0.374, 0.3736], ["O", 0.9366, 0.2031, 0.528], ["Si", 0.7047, 0.201, 0.8435], ["Si", 0.5682, 0.8028, 0.8562], ["O", 0.3417, 0.0073, 0.8712], ["O", 0.023, 0.1678, 0.6017], ["O", 0.6527, 0.1196, 0.2866], ["O", 0.7731, 0.3074, 0.2271], ["O", 0.4853, 0.5407, 0.6077], ["O", 0.3144, 0.5659, 0.3382], ["Si", 0.4245, 0.5345, 0.3614], ["O", 0.5371, 0.2498, 0.2504], ["O", 0.8265, 0.1782, 0.8306], ["Si", 0.2259, 0.5332, 0.2906], ["Si", 0.6036, 0.7501, 0.4259], ["O", 0.432, 0.1305, 0.6031], ["O", 0.1845, 0.1542, 0.4055], ["O", 0.18, 0.0263, 0.8073], ["O", 0.8502, 0.5726, 0.7575], ["O", 0.4825, 0.3068, 0.5436], ["Si", 0.8758, 0.7818, 0.4713], ["O", 0.9632, 0.978, 0.3673], ["Si", 0.7414, 0.6272, 0.5545], ["O", 0.3797, 0.2445, 0.8514], ["O", 0.6159, 0.6448, 0.5364], ["O", 0.7433, 0.0108, 0.4778], ["O", 0.7343, 0.3658, 0.3088], ["O", 0.2737, 0.225, 0.5899], ["O", 0.0713, 0.4674, 0.3105], ["O", 0.6661, 0.236, 0.5469], ["P", 0.909, 0.0859, 0.5654], ["O", 0.8649, 0.173, 0.6861], ["O", 0.7682, 0.0496, 0.5879], ["O", 0.6482, 0.1119, 0.7308], ["O", 0.5931, 0.3002, 0.7531], ["Si", 0.5124, 0.1273, 0.746], ["Si", 0.8102, 0.8844, 0.7854], ["O", 0.1127, 0.2996, 0.3645], ["Si", 0.6891, 0.7071, 0.3398], ["O", 0.7342, 0.6145, 0.3701], ["O", 0.1525, 0.0593, 0.8978], ["O", 0.0667, 0.8533, 0.7333], ["O", 0.872, 0.732, 0.5245], ["O", 0.0732, 0.2472, 0.8425], ["O", 0.5425, 0.5927, 0.3209], ["P", 0.937, 0.1297, 0.8394], ["O", 0.8108, 0.797, 0.3037], ["O", 0.5575, 0.0664, 0.4534], ["O", 0.1025, 0.7653, 0.8014], ["O", 0.449, 0.1029, 0.6914], ["O", 0.126, 0.1597, 0.2243], ["O", 0.7344, 0.8272, 0.7346], ["O", 0.4548, 0.6605, 0.7585], ["Si", 0.6053, 0.938, 0.5853], ["Si", 0.1912, 0.9172, 0.7733], ["Si", 0.5834, 0.9545, 0.4804], ["O", 0.0931, 0.9948, 0.6251], ["O", 0.7299, 0.7606, 0.4551], ["O", 0.5392, 0.9364, 0.5343], ["O", 0.8799, 0.4976, 0.3761], ["P", 0.6535, 0.2376, 0.2661], ["Si", 0.6039, 0.5281, 0.6458], ["O", 0.9708, 0.145, 0.4378], ["P", 0.4557, 0.5622, 0.7986], ["O", 0.3848, 0.6236, 0.5436], ["O", 0.7244, 0.4817, 0.5357], ["O", 0.6131, 0.1092, 0.8888], ["O", 0.6681, 0.2712, 0.3903], ["Si", 0.599, 0.681, 0.7339], ["O", 0.7369, 0.6169, 0.6105], ["O", 0.6156, 0.318, 0.4722], ["Si", 0.9622, 0.73, 0.771], ["O", 0.0674, 0.9476, 0.2849], ["P", 0.6275, 0.3307, 0.5277], ["O", 0.4768, 0.6389, 0.847], ["P", 0.1304, 0.1362, 0.631], ["O", 0.9903, 0.7635, 0.352], ["P", 0.7863, 0.3539, 0.3568], ["P", 0.7641, 0.2116, 0.6955], ["O", 0.2741, 0.6703, 0.261], ["Si", 0.0234, 0.0466, 0.4184], ["O", 0.8196, 0.2594, 0.4567], ["Si", 0.5216, 0.1042, 0.6433], ["P", 0.4173, 0.2561, 0.5948], ["O", 0.9158, 0.0441, 0.7919], ["O", 0.6805, 0.8609, 0.8163], ["O", 0.5243, 0.8187, 0.4494], ["Si", 0.2601, 0.0898, 0.8558], ["O", 0.2233, 0.4143, 0.2581], ["O", 0.5846, 0.7889, 0.595], ["O", 0.3473, 0.422, 0.8022], ["O", 0.2817, 0.0472, 0.2262], ["O", 0.5107, 0.3575, 0.6313], ["O", 0.9981, 0.9309, 0.4557], ["O", 0.5717, 0.6179, 0.6835], ["O", 0.6816, 0.2173, 0.6506], ["O", 0.4831, 0.5986, 0.4123], ["O", 0.8213, 0.359, 0.7161], ["O", 0.7496, 0.3583, 0.8456], ["O", 0.889, 0.032, 0.8809], ["O", 0.9068, 0.9705, 0.5423], ["P", 0.3905, 0.8306, 0.2557], ["O", 0.6679, 0.8102, 0.3737], ["Si", 0.7322, 0.4325, 0.7294], ["Si", 0.9642, 0.8782, 0.3266], ["O", 0.5618, 0.1111, 0.81], ["O", 0.6878, 0.4888, 0.686], ["Si", 0.1327, 0.0226, 0.2352], ["O", 0.5978, 0.5839, 0.7796], ["O", 0.3568, 0.9943, 0.7651], ["O", 0.2219, 0.1907, 0.3157], ["Si", 0.873, 0.1585, 0.4757], ["H", 0.7559, 0.3658, 0.2072], ["H", 0.9462, 0.8448, 0.2101], ["H", 0.3646, 0.1244, 0.2387], ["H", 0.9314, 0.3014, 0.2084], ["H", 0.066, 0.053, 0.8901], ["H", 0.7435, 0.9131, 0.899], ["H", 0.6789, 0.378, 0.8381], ["H", 0.3588, 0.3069, 0.8338]]}, "structure_after_r2scan": {"lattice_angstrom": [[11.424, 0.0, 0.0], [-5.712, 9.894, 0.0], [0.0, 0.0, 28.429]], "sites_fractional": [["W", 0.1598, 0.6409, 0.0445], ["Se", 0.825, 0.3092, 0.9859], ["Se", 0.8263, 0.3109, 0.1039], ["W", 0.3288, 0.9789, 0.0445], ["Se", 0.994, 0.6445, 0.9858], ["Se", 0.9945, 0.645, 0.1035], ["W", 0.1595, 0.14, 0.0444], ["Se", 0.8249, 0.8102, 0.9856], ["Se", 0.8249, 0.8101, 0.1034], ["W", 0.3277, 0.478, 0.0459], ["Se", 0.9945, 0.1438, 0.9853], ["Se", 0.9944, 0.1431, 0.1036], ["W", 0.4909, 0.81, 0.0453], ["Se", 0.1599, 0.4744, 0.986], ["Se", 0.1584, 0.4754, 0.104], ["W", 0.49, 0.3094, 0.0453], ["Se", 0.1597, 0.9746, 0.9854], ["Se", 0.1612, 0.9756, 0.1032], ["W", 0.6587, 0.6412, 0.0448], ["Se", 0.3253, 0.3107, 0.9861], ["Se", 0.3238, 0.3082, 0.1043], ["W", 0.8287, 0.9793, 0.0447], ["Se", 0.4914, 0.6422, 0.9867], ["Se", 0.4941, 0.6447, 0.1045], ["W", 0.6593, 0.1424, 0.0456], ["Se", 0.3263, 0.8099, 0.9856], ["Se", 0.3243, 0.8098, 0.1036], ["W", 0.8284, 0.4785, 0.0447], ["Se", 0.4942, 0.1456, 0.9862], ["Se", 0.4927, 0.1436, 0.1044], ["W", 0.9914, 0.8108, 0.0448], ["Se", 0.6587, 0.475, 0.9861], ["Se", 0.6596, 0.4756, 0.1037], ["W", 0.9909, 0.3089, 0.0449], ["Se", 0.6592, 0.978, 0.987], ["Se", 0.66, 0.976, 0.1042], ["O", 0.9121, 0.6796, 0.4381], ["O", 0.8808, 0.7981, 0.8023], ["Si", 0.0081, 0.3123, 0.3283], ["Si", 0.4819, 0.0149, 0.8567], ["O", 0.5346, 0.9836, 0.6273], ["Si", 0.0856, 0.2692, 0.2399], ["P", 0.5138, 0.6578, 0.5733], ["O", 0.8715, 0.2803, 0.3573], ["O", 0.1905, 0.2432, 0.6748], ["P", 0.2209, 0.2491, 0.3599], ["O", 0.008, 0.299, 0.1978], ["O", 0.4586, 0.8646, 0.8517], ["O", 0.4426, 0.8519, 0.2077], ["O", 0.0238, 0.9093, 0.1945], ["O", 0.9795, 0.2133, 0.2847], ["Si", 0.8827, 0.6423, 0.3836], ["O", 0.6168, 0.8109, 0.9074], ["Si", 0.6674, 0.2205, 0.4479], ["O", 0.3589, 0.3757, 0.3716], ["O", 0.9466, 0.2038, 0.5284], ["Si", 0.7082, 0.2107, 0.8474], ["Si", 0.5515, 0.7928, 0.8558], ["O", 0.3521, 0.023, 0.8722], ["O", 0.035, 0.1821, 0.6039], ["O", 0.6522, 0.1089, 0.2895], ["O", 0.7621, 0.2917, 0.2279], ["O", 0.4976, 0.5508, 0.6092], ["O", 0.315, 0.5667, 0.3359], ["Si", 0.4249, 0.5362, 0.3598], ["O", 0.5267, 0.23, 0.2538], ["O", 0.8416, 0.2045, 0.8361], ["Si", 0.2232, 0.5334, 0.2891], ["Si", 0.6058, 0.7481, 0.4262], ["O", 0.4367, 0.1377, 0.6063], ["O", 0.1868, 0.1562, 0.4045], ["O", 0.1871, 0.0388, 0.81], ["O", 0.8582, 0.5833, 0.7602], ["O", 0.4847, 0.3129, 0.5462], ["Si", 0.8808, 0.7816, 0.4698], ["O", 0.9656, 0.9775, 0.3665], ["Si", 0.7491, 0.6367, 0.5538], ["O", 0.4159, 0.2596, 0.8388], ["O", 0.6277, 0.6645, 0.5386], ["O", 0.7512, 0.0092, 0.4801], ["O", 0.7287, 0.3552, 0.3097], ["O", 0.2799, 0.234, 0.5933], ["O", 0.0694, 0.467, 0.31], ["O", 0.6751, 0.2532, 0.5524], ["P", 0.9182, 0.0931, 0.5683], ["O", 0.8714, 0.1837, 0.6862], ["O", 0.7789, 0.0623, 0.5903], ["O", 0.6574, 0.1226, 0.7323], ["O", 0.6028, 0.3109, 0.7552], ["Si", 0.5213, 0.1378, 0.749], ["Si", 0.811, 0.8885, 0.7915], ["O", 0.1144, 0.301, 0.3636], ["Si", 0.6903, 0.71, 0.3396], ["O", 0.7355, 0.6165, 0.3695], ["O", 0.2009, 0.1281, 0.8974], ["O", 0.0724, 0.8644, 0.737], ["O", 0.8806, 0.739, 0.5236], ["O", 0.061, 0.2272, 0.8634], ["O", 0.5444, 0.5961, 0.32], ["P", 0.9196, 0.1247, 0.8519], ["O", 0.8106, 0.7992, 0.3032], ["O", 0.563, 0.0625, 0.455], ["O", 0.1088, 0.7766, 0.8054], ["O", 0.4555, 0.1113, 0.6945], ["O", 0.1252, 0.16, 0.2234], ["O", 0.7447, 0.8434, 0.7387], ["O", 0.459, 0.6701, 0.7537], ["Si", 0.6157, 0.9488, 0.5886], ["Si", 0.1974, 0.9277, 0.7769], ["Si", 0.5909, 0.953, 0.483], ["O", 0.1035, 0.0121, 0.6323], ["O", 0.7325, 0.7554, 0.4542], ["O", 0.5508, 0.9443, 0.5372], ["O", 0.8775, 0.4957, 0.3752], ["P", 0.6469, 0.2228, 0.2683], ["Si", 0.6184, 0.5393, 0.647], ["O", 0.973, 0.1466, 0.4368], ["P", 0.4504, 0.5648, 0.793], ["O", 0.3955, 0.6387, 0.5476], ["O", 0.7206, 0.4914, 0.5307], ["O", 0.6157, 0.1086, 0.8903], ["O", 0.6698, 0.2688, 0.3925], ["Si", 0.6103, 0.6967, 0.734], ["O", 0.7477, 0.6183, 0.6095], ["O", 0.6118, 0.31, 0.4744], ["Si", 0.9691, 0.7404, 0.7745], ["O", 0.0667, 0.9482, 0.2831], ["P", 0.6302, 0.3378, 0.5291], ["O", 0.4564, 0.6326, 0.8421], ["P", 0.143, 0.1559, 0.6331], ["O", 0.9903, 0.7618, 0.3495], ["P", 0.7851, 0.35, 0.3575], ["P", 0.7723, 0.2234, 0.6972], ["O", 0.2686, 0.6695, 0.2591], ["Si", 0.026, 0.0481, 0.4173], ["O", 0.8213, 0.258, 0.4594], ["Si", 0.5294, 0.1143, 0.6465], ["P", 0.4251, 0.2646, 0.5979], ["O", 0.9127, 0.0467, 0.8043], ["O", 0.6748, 0.855, 0.8199], ["O", 0.5298, 0.8158, 0.4529], ["Si", 0.2856, 0.1166, 0.8541], ["O", 0.2184, 0.4135, 0.2565], ["O", 0.5952, 0.8004, 0.5998], ["O", 0.3453, 0.423, 0.7926], ["O", 0.2746, 0.0407, 0.2221], ["O", 0.5167, 0.3661, 0.6342], ["O", 0.9995, 0.9336, 0.4553], ["O", 0.596, 0.6395, 0.683], ["O", 0.6882, 0.2307, 0.653], ["O", 0.4826, 0.5993, 0.411], ["O", 0.8311, 0.3697, 0.7185], ["O", 0.7399, 0.3639, 0.8508], ["O", 0.8408, 0.0273, 0.8907], ["O", 0.9169, 0.9736, 0.5495], ["P", 0.3771, 0.8315, 0.2538], ["O", 0.6697, 0.812, 0.3743], ["Si", 0.7418, 0.4433, 0.7319], ["Si", 0.9648, 0.8783, 0.3251], ["O", 0.5716, 0.1185, 0.8111], ["O", 0.6987, 0.4975, 0.6874], ["Si", 0.1281, 0.0207, 0.2328], ["O", 0.599, 0.593, 0.7789], ["O", 0.3633, 0.0033, 0.7682], ["O", 0.2216, 0.19, 0.3147], ["Si", 0.8786, 0.1586, 0.4765], ["H", 0.7421, 0.3476, 0.2079], ["H", 0.9351, 0.8501, 0.2069], ["H", 0.3586, 0.1128, 0.2361], ["H", 0.9219, 0.2899, 0.2071], ["H", 0.1425, 0.1669, 0.8863], ["H", 0.7096, 0.8944, 0.9037], ["H", 0.6625, 0.374, 0.8434], ["H", 0.3937, 0.3179, 0.8195]]}, "definitions": "The barrier for holes is the channel's valence edge less the insulator's, and that for electrons is the insulator's conduction edge less the channel's. By our own rule, the glass's valence edge passes over one filled level for every 20 anions, which in oxides usually puts it 0.2 to 0.7 eV under the highest, and with nitrogen can put it further. Its conduction edge passes over up to as many empty levels that are spread over fewer than ten atoms.", "run_times": ["r²SCAN and HSE06 on the channel in our DFT code, 2 runs (3 to 12 atoms): 24 to 45 s each on 16 vCPUs (AMD EPYC, Intel Xeon).", "melt, quench and vibrations of the glass with PET-MAD, 6 runs (107 atoms): 1,689 to 2,292 s each on 4 vCPUs (AMD EPYC).", "r²SCAN relaxation of the glass in our DFT code, 6 runs (107 atoms): 137 to 376 s each on 16 vCPUs (AMD EPYC).", "levels of the glass in our DFT code, once with HSE06 and twice with dielectric-dependent PBE0, 6 runs (107 atoms): 205 to 397 s each on 16 vCPUs (AMD EPYC, Intel Xeon).", "melt and quench of the film with PET-MAD, 16 runs (138 atoms): 915 to 2,946 s each on 4 vCPUs (AMD EPYC, Intel Xeon).", "relaxation of the sheet on the film with PET-MAD and D3, 16 runs (174 atoms): 350 to 771 s each on 4 vCPUs (AMD EPYC).", "r²SCAN+rVV10 relaxation of the stack in our DFT code, 16 runs (174 atoms): 78 to 376 s each on 16 vCPUs (AMD EPYC, Intel Xeon)."]}